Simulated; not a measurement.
{"formula": "La2ScIn2", "space_group": "Immm", "property": "a calculation that gave no result", "of": {"calculation": "magnetocrystalline anisotropy", "settings": {"functional": "r2SCAN", "self-consistent": false}}, "method": {"name": "magnetocrystalline anisotropy, for the crystal as relaxed in r²SCAN", "program": "dft"}, "notes": ["The remaining notes are on the crystal's structure and ground state.", "r²SCAN can give a metal moments that are too large, or that the real one lacks, and can choose the wrong order."], "structure": {"cell": {"a": 4.706, "b": 6.666, "c": 10.065}, "sites": [["La", "4i", 0, 0, 0.3003], ["Sc", "2b", 0, 0.5, 0.5], ["In", "4g", 0, 0.2733, 0]], "relaxed_in": "r²SCAN", "starting_structure": "a calculated one from the Alexandria database"}, "ground_state": {"method": "r²SCAN", "program": "dft", "energy_above_hull_meV_per_atom": 60, "magnetic_order": "ferromagnetic"}, "notes_on_the_results": {"notes": ["The anisotropy is not settled, since the spins' response to spin–orbit coupling could not be solved."]}, "run_times": {"this_calculation": ["r²SCAN single point with force-theorem magnetic anisotropy, stopped by an error (5 atoms, 324 k-points, spin-polarised): 32 s on 16 vCPUs (Intel Xeon)."]}}